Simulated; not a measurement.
{"formula": "RhIrIn2", "space_group": "Pmmm", "property": "band gap", "method": {"name": "HSE06, without phonons or spin–orbit coupling", "program": "dft", "known_error": "In our tests HSE06 closed several narrow gaps, of up to 0.3 eV, and an optical one of 0.75 eV. A zero can also be false where the real crystal has a lower symmetry."}, "structure": {"cell": {"a": 3.105, "b": 3.441, "c": 6.216}, "sites": [["Rh", "1a", 0, 0, 0], ["Ir", "1c", 0, 0, 0.5], ["In", "2t", 0.5, 0.5, 0.2484]], "relaxed_in": "r²SCAN", "starting_structure": "a calculated one from the Alexandria database"}, "values": {"band_gap_eV": 0.0, "band_gap_with_spin_orbit_eV": null}, "ground_state": {"method": "r²SCAN", "program": "dft", "energy_above_hull_meV_per_atom": 47, "band_gap_eV": 0.0, "band_gap_with_spin_orbit_eV": 0.0, "magnetic_order": "none"}, "notes_on_the_results": {"notes": ["HSE06 with spin–orbit coupling wasn't run, since so plain a metal would have no gap with it either."]}, "run_times": {"this_property": ["HSE06 single point with band energies (4 atoms, 216 k-points, bands at 9 k-points): 10 s on 16 vCPUs (AMD EPYC)."]}}